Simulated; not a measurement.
{"formula": "Y4CBiSb", "space_group": "Cmcm", "property": "magnetic moments under pressure", "method": {"name": "r²SCAN+rVV10, from cells of slightly less and more volume with the shape and atoms relaxed, at 0 K", "program": "dft", "known_error": "In our tests of r²SCAN on three strongly magnetic metals, the net moment's fall with pressure was within 12% of the measured one in two of them, but three times too small in YFe₂, and in 29 crystals whose d ln m/d ln V was 1 or more, another meta-GGA found no magnetic order in half, and typically differed by a factor of two in the rest."}, "notes": ["The values leave out spin–orbit coupling.", "The remaining notes are on the crystal's structure and ground state.", "r²SCAN+rVV10 can give a metal moments that are too large, or that the real one lacks, and can choose the wrong order."], "values": {"log_moment_slope_with_log_volume": -2.26, "hydrostatic_bulk_modulus_GPa": 70.6}, "structure": {"cell": {"a": 6.759, "b": 15.849, "c": 6.76}, "sites": [["Y", "4c", 0, 0.0906, 0.25], ["Y", "4c", 0, 0.4065, 0.25], ["Y", "8d", 0.25, 0.25, 0], ["C", "4c", 0, 0.2493, 0.25], ["Bi", "4c", 0, 0.6056, 0.25], ["Sb", "4c", 0, 0.8913, 0.25]], "relaxed_in": "r²SCAN+rVV10", "starting_structure": "a calculated one from the Alexandria database"}, "ground_state": {"method": "r²SCAN+rVV10", "program": "dft", "energy_above_hull_meV_per_atom": 27, "magnetic_order": "ferromagnetic", "kind_of_order_is_decided_in_this_method": false}, "notes_on_the_results": {"notes": ["With 2% less and more volume (steps of 0.02 in ln V), and the shape and atoms relaxed, in the same magnetic order, the pressure changes by +1.48 and −1.34 GPa, which is a bulk modulus of 70.6 GPa. Each 1% of volume changes a by 0.38%, b by 0.23% and c by 0.38%.", "The integral of the spin density's size, which is 0.19 μB per atom, changes by +3.81% when squeezed and by −5.23% when stretched, so d ln m/d ln V is −2.26. The net moment changes by +0.048 and −0.065 μB per formula unit."]}, "run_times": {"this_property": ["r²SCAN+rVV10 relaxation in a fixed cell, 6 runs (14 atoms, 288 k-points, spin-polarised): from 25 s (2 steps) to 2.1 min (4 steps) on 16 vCPUs, summing to 7.5 min."]}}